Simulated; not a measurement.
{"formula": "Co2ZrSn", "space_group": "Fm-3m", "property": "magnetocrystalline anisotropy and orbital moments", "method": {"name": "r²SCAN with spin–orbit coupling, by second variation with a local stand-in for r²SCAN's exchange–correlation kernel in the spins' response", "program": "dft", "known_error": "We haven't tested its orbital moments against measurements."}, "notes": ["Orbital moments are means over a site's atoms, within atomic spheres, in second variation, and positive where parallel to the atom's spin.", "The finest k-mesh has 729 points, with 47 empty bands and a smearing of 0.1 eV.", "The remaining notes are on the crystal's structure and ground state.", "r²SCAN can give a metal moments that are too large, or that the real one lacks, and can choose the wrong order."], "structure": {"cell": {"a": 6.261}, "sites": [["Co", "8c", 0.25, 0.25, 0.25], ["Zr", "4a", 0, 0, 0], ["Sn", "4b", 0.5, 0.5, 0.5]], "relaxed_in": "r²SCAN", "starting_structure": "a measured one from the Crystallography Open Database"}, "values": {"anisotropy_constant_MJ_per_m3": null, "spin_magnetisation_T": 0.38, "orbital_moments_μB": {"spins along a": {"Co": 0.041, "Zr": -0.006}}}, "measured": ["Measured: saturation moment per atom 0.4525 μB.", "Measured: saturation moment per atom 0.41 μB.", "Measured: saturation moment per atom 0.453 μB (Heusler)."], "ground_state": {"method": "r²SCAN", "program": "dft", "energy_above_hull_meV_per_atom": 0, "magnetic_order": "ferromagnetic"}, "notes_on_the_results": {"notes": ["Spin–orbit coupling is added to the collinear state by second variation. In r²SCAN the spin moments within atomic spheres are Co 1.26, Zr −0.18 μB.", "The crystal and its order are cubic, so to second order in the coupling no direction is favoured. The fourth-order constant that is left isn't calculated. In a metal it is usually some hundredths of a MJ/m³, but can be much more where an atom has a large orbital moment."]}, "run_times": {"this_property": ["r²SCAN single point with force-theorem magnetic anisotropy (4 atoms, 9×9×9 k-mesh, spin-polarised): 23 s on 4 vCPUs (AMD EPYC)."]}}